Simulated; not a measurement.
{"formula": "Cr3B4", "space_group": "Immm", "property": "dilute substitutional solute", "of": {"solute": "Hf", "on_the_site_of": "Cr"}, "method": {"name": "r²SCAN supercell, relaxed in a fixed cell and corrected for its strain", "program": "dft", "known_error": "In pure non-magnetic metals, plain r²SCAN missed 22 measured heats of solution by 0.13 eV on average and up to 0.5, 32 changes of volume by 0.6 Å³ and up to 3.8, with transition metals' the worst, and 18 bindings with a vacancy by 0.07 eV and up to 0.2, and all three heats at saturation were 0.3 to 0.7 eV too high; no compound was checked; no magnet was checked in this functional."}, "notes": ["One atom of Hf took the place of one of Cr in an antiferromagnetic supercell of 84 atoms that repeats every 9.1 Å, and the atoms were relaxed in the fixed cell. Each of two unlike sites was calculated.", "An element's sites are numbered in the order in which the structure lists them.", "The remaining notes are on the crystal's structure and ground state.", "r²SCAN puts the magnetic metals Cr, Fe and Co too low in energy beside many of their compounds, so one that has been made can seem unstable, most of all where that element is among its competing phases.", "r²SCAN can give a metal moments that are too large, or that the real one lacks, and can choose the wrong order."], "caution": "The crystal's structure or ground state is in some doubt; see the notes after the results.", "structure": {"cell": {"a": 2.913, "b": 3.066, "c": 12.849}, "sites": [["Cr", "2a", 0, 0, 0], ["Cr", "4j", 0.5, 0, 0.1853], ["B", "4i", 0, 0, 0.4337], ["B", "4j", 0.5, 0, 0.3592]], "relaxed_in": "r²SCAN", "starting_structure": "a measured one from the Crystallography Open Database"}, "values": {"replaces": "Cr", "site": ["Cr", "2a", 0, 0, 0], "heat_of_solution_from_its_element_eV": -1.44, "chemical_potential_of_the_replaced_atom_for_that_heat_from_its_element_eV": -0.64, "heat_of_solution_at_saturation_eV": 1.36, "change_of_volume_Å3_per_solute_atom": 7.8}, "ground_state": {"method": "r²SCAN", "program": "dft", "energy_above_hull_meV_per_atom": 11, "magnetic_order": "antiferromagnetic"}, "notes_on_the_results": {"notes": ["Its heat of solution on Cr1 is −1.44 eV, counted from hcp Hf (space group P6_3/mmc), so dissolving it gives off heat. That is for the growth of the host that favours the solute most, with a chemical potential, counted from the element at 0 K, of −0.64 eV for Cr, in equilibrium with solid CrB from the Materials Project and solid CrB₂ from the Materials Project. The heat would be −0.44 eV on Cr2. At saturation the heat on Cr1 is 1.36 eV, with chemical potentials, counted from the elements at 0 K, of −2.80 eV for Hf and −0.64 eV for Cr, in equilibrium with solid CrB₂ from the Materials Project and solid HfB₂ from the Materials Project. The higher the heat at saturation, the less dissolves there. The other elements' sites weren't calculated, and may be cheaper.", "With the Hf on Cr1, relaxing moves the nearest atoms: 12 B by 0.06 Å outwards. The Hf stays on the site, and as nearest neighbours has 12 B at 2.35 to 2.42 Å and 4 Cr at 2.80 Å. By the cell's stress and the host's bulk modulus, each atom of Hf would swell the crystal by 7.8 Å³, or 95% of a mean atom's volume. For the fixed cell's strain, 0.04 eV has been taken off its energy there. For a large misfit, larger cells changed the heats by up to 0.2 eV in our three tests, and may change them by more. The Hf itself has next to no moment. The cell has a net moment of 2.17 μB.", "With the Hf on Cr2, a check fails. It changes the moments of atoms over 5.1 Å away by up to 0.6 μB, so the supercell has left the crystal's magnetic state. That bears only on a much dearer site's figure.", "No site between the atoms was calculated. Each cell was relaxed again after the Hf had been pushed 0.3 Å off its place, so that no symmetry could hold it. That gained no more than 0.02 eV. A lower form may still have been missed. Zero-point motion and the entropy of vibrations are left out.", "The remaining notes are on the crystal's structure and ground state.", "In its magnetic order, a distortion strains the crystal by up to 0.5%, which is averaged out in the structure that is given."]}, "run_times": {"this_property": ["Choice of a supercell: 2 s on 16 vCPUs (AMD EPYC).", "r²SCAN single point (14 atoms, 1,296 k-points, spin-polarised): 1.8 min on 16 vCPUs (AMD EPYC).", "r²SCAN single point, 5 runs (spin-polarised): from 93 s (14 atoms, 1,296 k-points) to 11 min (84 atoms, 216 k-points) on 16 vCPUs (AMD EPYC), summing to 28 min.", "r²SCAN relaxation in a fixed cell, 7 runs (84 atoms, 24 k-points, spin-polarised): from 49 s (4 steps) to 3.9 min (5 steps) on 16 vCPUs (AMD EPYC), summing to 13 min.", "Together these used 11 vCPU-hours.", "Its runs, timed or not, include those on the perfect crystal, but not any shared ones behind its elements' energies and its competing phases."]}}